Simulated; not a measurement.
{"formula": "Dy4MgRh", "space_group": "F-43m", "property": "electric field gradients and quadrupole couplings", "method": {"name": "r²SCAN", "program": "our DFT code", "known_error": "In our tests on 74 crystals, 83 quadrupole couplings of various elements lay typically 10% from the measured ones, and within 25% four times in five, though small ones can be far off."}, "notes": ["The gradients are for atoms at rest. Vzz is the tensor's principal value of largest size. A coupling is the size of eQVzz/h, for the isotope's tabulated quadrupole moment Q (Stone, IAEA, INDC(NDS)-0833, 2021). A site's number counts its element's sites in the structure's order.", "In our tests on five metals of lanthanides with 4f in the core, each relaxed in both codes, our DFT code's and VASP's gradients at atoms other than the lanthanide and Pt differed by up to a quarter, and small ones and their asymmetries by more.", "Any hyperfine field from the 4f moments of Dy is left out.", "The remaining notes are on the crystal's structure and ground state.", "Dy is calculated as trivalent, with its 4f electrons held in the core, so their moment and levels are left out. Its PAW file is pslibrary's, regenerated with an added f projector that was set by agreement with VASP."], "caution": "Some of these results are doubtful; see the notes after them.", "structure": {"cell": {"a": 13.66}, "sites": [["Dy", "16e", 0.0962, 0.0962, 0.0962], ["Dy", "24f", 0.3143, 0, 0], ["Dy", "24g", 0.5626, 0.25, 0.25], ["Mg", "16e", 0.3291, 0.3291, 0.3291], ["Rh", "16e", 0.8918, 0.8918, 0.8918]], "relaxed_in": "r²SCAN", "starting_structure": "a calculated one from the Materials Project"}, "values": {"sites": {"Dy1": {"Vzz_1e21_V_per_m2": null}, "Dy2": {"Vzz_1e21_V_per_m2": null}, "Dy3": {"Vzz_1e21_V_per_m2": null}, "Mg": {"Vzz_1e21_V_per_m2": -0.07, "asymmetry": 0.0, "Vzz_axis": "along ⟨111⟩", "isotope": "25Mg", "quadrupole_coupling_size_MHz": 0.34, "highest_NQR_line_MHz": 0.102}, "Rh": {"Vzz_1e21_V_per_m2": 11.4, "asymmetry": 0.0}}}, "ground_state": {"method": "r²SCAN", "program": "our DFT code", "energy_above_hull_meV_per_atom": 0, "magnetic_order_without_4f_moments": "none"}, "notes_on_the_results": {"notes": ["In 10²¹ V/m², Vzz comes out as −2.17 (asymmetry 0.00) at Dy1, −0.79 (asymmetry 0.67) at Dy2 and −11.9 (asymmetry 0.12) at Dy3. That isn't given as a value, since the 4f electrons are frozen as a round shell, which leaves out their own gradient.", "Among the atoms of Mg, Vzz lies along 4 different directions.", "At Rh, a coarser mesh of k-points may change the gradient by up to a quarter, or by 0.04 × 10²¹ V/m² where it is small."]}, "run_times": {"this_property": ["Our DFT code, r²SCAN single point with electric field gradients (24 atoms, 7×7×7 k-mesh): 38 s on 16 vCPUs (AMD EPYC).", "Our DFT code, r²SCAN single point with electric field gradients (24 atoms, 5×5×5 k-mesh): 48 s on 4 vCPUs (AMD EPYC).", "Together these used 13 vCPU-minutes."]}}